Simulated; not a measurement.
{"formula": "RbNdMo2O8", "space_group": "Pbcn", "property": "point defect", "of": {"defect": "Zr on Nd's site"}, "method": {"name": "r²SCAN supercell at one k-point, searched from several starting structures in PBEsol, corrected for its size, and set against HSE06's band edges", "program": "VASP 6.6.1, with our DFT code for the band edges and the permittivity, and pydefect 0.10.1 for the correction"}, "notes": ["Charges from +1 to −1 were calculated, in a supercell of 96 atoms whose images lie 9.8 Å apart. There, at one mean-value k-point, away from Γ, VASP relaxed eleven defect structures with PBEsol, and then, with r²SCAN, the best at each charge that the defect held. A relaxation stops, often at its first step in the second functional, once it is predicted to gain under 4 meV more in the first or 8 meV in the second, and that gain is counted. One that runs out of steps may have up to 50 meV left. The size correction (after Kumagai and Oba) uses a static permittivity taken as 6.3 to 10.4 by axis. In our DFT code's perturbation theory with r²SCAN a polar vibration is too near zero in frequency to fix the permittivity, and that vibration is taken as real and very soft.", "Aligned by the mean electrostatic potential, HSE06's valence-band top lies 0.70 eV below r²SCAN's, and its conduction-band bottom 0.36 eV above r²SCAN's, whose gap is 4.07 eV with the supercell's settings. The 4f electrons of Nd are held in the core, so any band edge, level or trapping that they would bring is left out. Unless it is said below, a deep level stays put while those edges move, so its depth changes by that edge's shift.", "Where Zr has a partly filled d or f shell, its levels are less sure, since r²SCAN misplaces such a shell.", "Only the nearest neighbours are listed, so longer bonds may be left out. In such a compound of Mo, HSE06's gap may be too wide as well as too narrow, and the levels' depths err with it. The edges' error also passes into the formation energies of charged states, and of those with a shallow or localised carrier.", "The remaining notes are on the crystal's structure and ground state.", "Nd is calculated as trivalent, with its 4f electrons held in the core, so their moment and levels are left out. Its PAW file is pslibrary's, regenerated with an added f projector that was set by agreement with VASP.", "The gap in r²SCAN is usually too narrow, but the 4f levels that are left out, above all Pr's and Tb's, can really lie inside a wide gap, and make the real one narrower still."], "caution": "Some of these results are doubtful; see the notes after them.", "values": {"host_band_gap_eV": 5.13, "stable_charges": [1, 0], "further_charges_may_be_stable": true, "transition_levels": [{"charges": "+1/0", "above_valence_band_eV": 4.32, "below_conduction_band_eV": 0.82}], "formation_energy_with_fermi_level_at_valence_band_top_eV": {"+1": -2.81, "0": 1.51}, "formation_energy_with_fermi_level_in_mid_gap_eV": -0.24, "growth_for_these_energies": {"favours_the_defect": "most", "chemical_potentials_from_elements_at_0_K_eV": {"Zr": -6.78, "Nd": -7.2}, "in_equilibrium_with": ["solid MoO₂ from the Materials Project", "solid ZrO₂ from the Materials Project", "solid RbMo₆O₁₇ from our own calculations", "solid Rb₈ZrMo₆O₂₄ from the Materials Project"]}, "unpaired_electrons_outside_4f_shells": {"+1": 0, "0": 1}, "capture_of_a_carrier": {"charge_before": 0, "captures": "hole", "zero_phonon_line_eV": 4.32, "relaxation_energy_eV": 0.54, "mean_phonon_energy_meV": 65, "huang_rhys_factor": null, "classical_barrier_to_nonradiative_capture_eV": 6.55, "emission_peak_if_radiative_eV": 3.77, "emission_width_at_300_K_eV": 0.48}}, "structure": {"cell": {"a": 5.184, "b": 19.056, "c": 8.261}, "sites": [["Rb", "4c", 0, 0.2299, 0.25], ["Nd", "4c", 0, 0.9933, 0.25], ["Mo", "8d", 0.0197, 0.3995, 0.5158], ["O", "8d", 0.1034, 0.3156, 0.9748], ["O", "8d", 0.2348, 0.4091, 0.683], ["O", "8d", 0.2205, 0.4015, 0.3431], ["O", "8d", 0.2452, 0.4629, 0.0011]], "relaxed_in": "r²SCAN", "starting_structure": "a measured one from the Crystallography Open Database"}, "ground_state": {"method": "r²SCAN", "program": "our DFT code", "energy_above_hull_meV_per_atom": 0, "magnetic_order_without_4f_moments": "none"}, "notes_on_the_results": {"notes": ["At a charge of +1, it has 8 O at 2.08 to 2.55 Å, where Nd had 8 O at 2.38 to 2.60 Å. At a charge of 0, with one unpaired electron and 68% of the atoms' spin on three Mo and one Zr, it has 7 O at 2.08 to 2.45 Å, where Nd had 8 O at 2.38 to 2.60 Å (of which 1 O is now 2.96 Å away). At a charge of −1, it has 7 O at 2.08 to 2.44 Å, where Nd had 8 O at 2.38 to 2.60 Å (of which 1 O is now 2.97 Å away).", "At a charge of 0 the defect can capture a hole from the valence-band top, which frees 4.32 eV. The atoms then move, by 4.9 amu^½ Å in mass-weighted distance, and give 0.54 eV to phonons, so the emission peaks at 3.77 eV. Of that relaxation, 0.26 eV is the correction for the cell's size, mostly for the ions' polarisation beyond it. The motion and its forces are only those within the cell. By the forces that set off that motion, the phonons' mean energy is 65 meV, and so the Huang–Rhys factor is 8.3. That makes the band 0.44 eV wide at half its height in the cold, and 0.48 eV at 300 K. The two states' parabolas cross 6.5 eV up, which is the classical barrier to capture without light. Any error in HSE06's gap passes into these energies. Stiff modes rule the phonons' mean energy, and far softer ones the atoms' motion, so that Huang–Rhys factor can't be trusted. The hole is taken from its band's edge, though by this method it first traps itself in this crystal, by 0.89 eV, which would lower the zero-phonon line by as much. In our tests in GaN, this method's emission peaks were 0.15 to 0.9 eV too low.", "At a charge of −1, but for the move of the conduction-band bottom to HSE06's, electrons are bound hardly more deeply than in the perfect crystal, if at all, and may lie on the host. So that charge isn't counted. Whether a charge more negative than 0 is stable isn't known, since that turns on an energy that this method can't give.", "These numbers aren't settled, and are only for information. With the Fermi level at the valence-band top, the formation energy came out at 6.35 eV at a charge of −1. Counted from the valence-band top, the runs put the level (0/−1) at 4.84 eV.", "O₂ is taken as no richer than at 1000 K and 1 bar, and all else is at 0 K. With the Fermi level less than 2.81 eV above the valence-band top its energy is below zero, so it would form until it had pushed the Fermi level back."], "on_the_method": {"known_error": "Twenty donors' levels were 0.15 eV from measured ones on average, but the seven deeper than 0.1 eV were 0.4 off and the worst 1.4; formation energies were 0.5 eV off for Schottky and Frenkel pairs, nearly all in halides, and a like calculation of neutral oxygen vacancies was 0.8 eV off."}}, "run_times": {"this_property": ["Our DFT code, r²SCAN single point (48 atoms, 12 k-points): 31 s on 4 vCPUs (AMD EPYC).", "Our DFT code, HSE06 single point with band energies (48 atoms, 8 k-points, bands at 1 k-point): 2.8 min on 32 vCPUs (AMD EPYC).", "Our DFT code, r²SCAN single point with band energies (48 atoms, 24 k-points, bands at 4 k-points): 17 s on 16 vCPUs (AMD EPYC).", "Our DFT code, r²SCAN DFPT Γ-point phonons, permittivity and Born charges with their ground state (48 atoms, 12 k-points): 29 min on 16 vCPUs (AMD EPYC).", "pydefect, finite-size charge corrections, 12 runs: 2 to 3 s each on 4 vCPUs (AMD EPYC), summing to 34 s.", "Its runs, timed or not, include those on the perfect crystal, and any on an element, but not those behind its hull of competing phases."]}}